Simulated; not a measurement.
{"formula": "KLi3O2", "space_group": "P2_1/c", "property": "effective masses", "method": {"name": "r²SCAN without spin–orbit coupling or phonons, as the bare bands' conductivity masses, averaged over each edge's carriers at 300 K", "program": "The DFT code and BoltzTraP2 26.3.1", "known_error": "We have no test on bands as narrow as its holes', whose masses depend strongly on the functional, and whose real carriers often hop as small polarons, while in our tests the electrons' masses of 12 semiconductors were 8% off HSE06's."}, "notes": ["A carrier's mass is the harmonic mean over directions.", "The distance to the next band is the least at one k-point, among the states within 0.1 eV of the edge.", "The remaining notes are on the crystal's structure and ground state.", "The gap in r²SCAN is typically 20 to 30% too narrow, by our tests."], "structure": {"cell": {"a": 6.954, "b": 6.803, "c": 5.797, "beta": 89.73}, "sites": [["K", "4e", 0.0758, 0.1176, 0.2506], ["Li", "4e", 0.3022, 0.6271, 0.2506], ["Li", "4e", 0.4004, 0.5913, 0.6158], ["Li", "4e", 0.4018, 0.1532, 0.5599], ["O", "4e", 0.3122, 0.6442, 0.9328], ["O", "4e", 0.318, 0.1121, 0.895]], "relaxed_in": "r²SCAN", "starting_structure": "a calculated one from the Open Quantum Materials Database"}, "values": {"electron_mass_mₑ": 0.61, "electron_masses_by_direction_mₑ": {"along a": 0.56, "along b": 0.63, "along c": 0.65}, "electron_density_of_states_mass_mₑ": 0.6, "effective_density_of_conduction_states_at_300_K_per_cm3": 1.2e+19, "conduction_bottom_at": "Γ", "distance_to_the_next_conduction_band_eV": 1.48, "hole_mass_mₑ": 5.2, "hole_masses_by_direction_mₑ": {"along b": 3.2, "at 4° from c": 4.6, "at 4° from the normal to the bc plane": 25}, "hole_density_of_states_mass_mₑ": 6.5, "effective_density_of_valence_states_at_300_K_per_cm3": 4.2e+20, "valence_top_at": "Γ", "distance_to_the_next_valence_band_eV": 0.01}, "ground_state": {"method": "r²SCAN", "program": "dft", "energy_above_hull_meV_per_atom": 44, "magnetic_order": "none"}, "run_times": {"this_property": ["r²SCAN single point with band energies, 6 runs (24 atoms, 36 k-points): from 6 s (bands at 33 k-points) to 17 s (bands at 283 k-points) on 16 vCPUs, summing to 58 s.", "BoltzTraP2, band interpolation and Boltzmann transport (24 atoms, 11 bands, 530 irreducible k-points): 21 s on 4 vCPUs (AMD EPYC).", "Together these used 17 vCPU-minutes."]}}